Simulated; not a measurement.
{"formula": "Ba2YbTaO6", "space_group": "Fm-3m", "property": "the electronic and static permittivities, Born charges and optical vibrations at Γ", "method": {"name": "the dielectric response, starting from the crystal as relaxed in HSE06+D3", "program": "Our DFT code for the ground state", "in_general": "Perturbation theory gives the electronic permittivity and, except in most magnets, the Born charges. Where it can't take the ground state's functional, another stands in. Harmonic vibrations give the ions' part. Against measurements, r²SCAN's electronic permittivity was typically 5% off (HSE06's 2%), at worst 31% high or 66% low, and the top frequency 3%. Across 120 crystals, r²SCAN's static permittivity was typically 4% off below 20, and 21% above. Our DFT code gives the electrons' response and force constants. A repeat uses VASP. Our own scripts take slopes where runs give only forces or Berry phases, impose symmetry and sum rules, find the modes, and apply Gonze and Lee's formulas."}, "values": {"electronic_permittivity": null, "static_permittivity": null, "refractive_index": null, "birefringence": null, "lowest_optical_vibration_at_Γ_in_cm⁻¹": null, "highest_vibration_at_Γ_without_the_longitudinal_shift_in_cm⁻¹": null, "highest_vibration_at_Γ_with_the_longitudinal_shift_in_cm⁻¹": null}, "structure": {"cell": {"a": 8.325}, "sites": [["Ba", "8c", 0.25, 0.25, 0.25], ["Yb", "4a", 0, 0, 0], ["Ta", "4b", 0.5, 0.5, 0.5], ["O", "24e", 0.2624, 0, 0]], "relaxed_in": "HSE06+D3", "starting_structure": "a measured one from the Crystallography Open Database"}, "notes_on_the_results": {"notes": ["Permittivity: no result. Its electrons found their state only from a start with a U, so the response's own runs could settle in another."]}}